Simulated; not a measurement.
{"subject": "Segregation of S in place of Sc to the Σ11 (113)[1-10] symmetric tilt boundary of Al3Sc (L12)", "series": ["Guests in place of Sc at the Σ11 (113)[1-10] symmetric tilt boundary of Al3Sc (L12), in which the guest changes", "S in place of Sc at the grain boundaries of Al3Sc (L12), in which the boundary changes"], "method": "Plane-wave PAW r²SCAN, at a cutoff of 330 eV, with no spin–orbit coupling, zero-point energy or entropy. The periodic cell has 176 sites and one guest for every 1.11 nm² of the boundary, 10.0 Å from its images. Its size is fixed, and its second boundary, whose atoms are held, is 13.8 Å away. The learned potential PET-MAD proposed forms at the boundary from 34 starts. r²SCAN relaxed 6 of those forms, mostly the likeliest to be lowest. The perfect crystal, in a cell of 108 sites, was searched likewise. Throughout, the perfect crystal included, the guest replaces one Sc atom. It may prefer another sort of site, which isn't compared here. A guest beside a vacancy wasn't tried, and a large one may lie lower there. Relaxations ran to 0.015 eV/Å, looser than the program's default, on 4 k-points with a Gaussian smearing of 0.25 eV. Each energy is a single point on 18 k-points, at a smearing of 0.15 eV, with a search for lower electronic states, extrapolated to no smearing. In those the program solves a few k-points and interpolates to the rest, which isn't its default, and the search's trials take a coarser mesh. The other cells' meshes are about as dense. The other methods are such single points on r²SCAN's lowest structures, scaled to their own volume of Al3Sc: PBEsol (300 eV, lengths × 0.9961) and RPBE (300 eV, lengths × 1.0128). Neighbours are an element's atoms up to 1.25 times as far as its nearest. A Bader charge is left out where the program warned that the basins are ill-defined. A segregation energy is a form's energy less that of the guest's lowest form in the perfect crystal, so a negative one means that the boundary binds it. Whether the guest would dissolve or precipitate isn't tested.", "known_errors": "In our tests on 6 cases in conducting compounds, twice the area moved the lowest segregation energy by 0.03 eV on average (3% of the mean size, and at most 0.05 eV), and the change in the work of separation by 0.02 eV on average (2% of the mean size, and at most 0.03 eV). Harder searches on other potentials found a form over 0.05 eV lower, in the bulk or at the boundary, in 1 of 20 random cases, and on the faces in 1 of 20. The wider cells were of NiAl, RuAl and TiN, the searches were in those, ZrN and TaN, and neither had a silicide or an antisite.", "lab_check": "Too few measurements could be compared to pass or fail our segregation energies in conducting compounds. Against the only one, a loosely measured free energy in NiAl, r²SCAN bound the guest too strongly, by 438% of the measured size.", "clean_boundary": {"method": "r²SCAN", "crystal": "L12", "sigma": 11, "disorientation_deg": 50.48, "energy_J_m2": 0.538, "excess_volume_A": 0.29, "work_of_separation_J_m2": 2.57, "roomiest_hole_radius_A": 2.23, "roomiest_hole_radius_in_the_bulk_A": 2.04, "repeat_in_coincidence_cells": 1, "found_by": "A search of 1,468 trials on interatomic potentials, ranked by the learned PET-MAD, varied the grains' slide, the boundary's number of atoms and its repeat, at the crystal's composition. r²SCAN relaxed the lowest candidates, and this is the lowest of those that ended soundly, or the simplest that ties with it."}, "in_the_perfect_crystal": [{"form": "in place of Sc", "r²SCAN": {"site_without_the_guest": {"neighbours": "12 Al at a mean 2.89 Å", "Voronoi_volume_A3": 17.1}, "guest_off_that_site_A": 1.25, "guest_to_neighbours_A": {"Al": [2.34, 2.35, 2.35, 2.35], "Sc": [2.81]}, "guest_Voronoi_volume_A3": 16.5, "largest_move_of_the_host_A": 0.17, "guest_Bader_charge_e": -2.08}}], "at_the_boundary": [{"form": "in place of Sc, 0.8 Å from the plane", "such_places_per_nm2": 3.61, "r²SCAN": {"site_without_the_guest": {"neighbours": "10 Al at a mean 2.91 Å and 1 Sc at a mean 2.94 Å", "Voronoi_volume_A3": 18.3}, "guest_off_that_site_A": 1.35, "guest_to_neighbours_A": {"Al": [2.32, 2.33, 2.35], "Sc": [2.44]}, "guest_Voronoi_volume_A3": 17.7, "largest_move_of_the_host_A": 0.4, "guest_Bader_charge_e": -1.81, "segregation_energy_eV": -1.66}}, {"form": "off its site, on the plane, with one Sc site (the roomiest) left empty 1.8 Å away", "such_places_per_nm2": 1.81, "r²SCAN": {"site_without_the_guest": {"neighbours": "12 Al at a mean 2.95 Å", "Voronoi_volume_A3": 18.6}, "guest_off_that_site_A": 1.79, "guest_to_neighbours_A": {"Al": [2.36, 2.36, 2.42, 2.85, 2.86], "Sc": [2.6, 2.6]}, "guest_Voronoi_volume_A3": 17.3, "largest_move_of_the_host_A": 0.22, "guest_Bader_charge_e": -1.96, "segregation_energy_eV": -1.02}}, {"form": "in place of Sc, 1.8 Å from the plane", "such_places_per_nm2": 3.61, "r²SCAN": {"site_without_the_guest": {"neighbours": "12 Al at a mean 2.90 Å", "Voronoi_volume_A3": 17.3}, "guest_off_that_site_A": 1.3, "guest_to_neighbours_A": {"Al": [2.3, 2.38, 2.39, 2.73], "Sc": [2.76]}, "guest_Voronoi_volume_A3": 17.1, "largest_move_of_the_host_A": 0.41, "guest_Bader_charge_e": -1.91, "segregation_energy_eV": -0.48}}, {"form": "in place of Sc, 2.4 Å from the plane (the tightest site)", "such_places_per_nm2": 3.61, "r²SCAN": {"site_without_the_guest": {"neighbours": "12 Al at a mean 2.89 Å", "Voronoi_volume_A3": 17.1}, "guest_off_that_site_A": 1.48, "guest_to_neighbours_A": {"Al": [2.35, 2.35, 2.4, 2.41], "Sc": [2.76]}, "guest_Voronoi_volume_A3": 16.9, "largest_move_of_the_host_A": 0.39, "segregation_energy_eV": -0.37}}], "lowest_form": {"segregation_energy_eV": {"r²SCAN": -1.66, "PBEsol": -1.41, "RPBE": -1.43}, "agreement": "The methods agree on the sign. In r²SCAN, PBEsol and RPBE the boundary binds the guest. They span 0.25 eV, or 15% of the largest."}, "cohesion": {"method": "The cell is parted at the weakest cut that was found for the clean boundary (others may be as weak) by 13 Å of vacuum, with a dipole correction, and relaxed. The change in the work of separation is the guest's energy on the faces less that in its lowest form at the boundary (Rice and Wang's measure), so a positive one strengthens it and a negative one embrittles it. This is ideal brittle parting, with no plasticity, and it matters only as far as the guest gathers there. r²SCAN relaxed 3 of the potential's forms on the faces.", "lab_check": "Too few measurements could be compared to pass or fail our changes to cohesion in conducting compounds. r²SCAN had the right sign for 0 of 2 guests that mechanical tests find to strengthen NiAl's boundaries, or for 2 of 2 with the guest left where the cut finds it. No other compound was checked.", "with_the_guest_in_its_lowest_form_on_or_just_under_either_face": {"form": "1.2 Å beyond the outermost plane of a face that ends in Al and Sc, with one Sc site left empty on the other face", "r²SCAN": {"site_without_the_guest": {"neighbours": "7 Al at a mean 2.88 Å"}, "guest_to_neighbours_A": {"Al": [2.26, 2.26], "Sc": [2.7]}, "largest_move_of_the_host_A": 0.32, "guest_Bader_charge_e": -1.59, "change_in_work_function_eV": 0.12, "segregation_energy_eV": -3.57}, "change_in_work_of_separation_eV_per_guest": {"r²SCAN": -1.91, "PBEsol": -1.77, "RPBE": -1.8}, "at_this_coverage": {"r²SCAN": {"J_m2": -0.28, "percent_of_the_clean_work": -10.7}}, "agreement": "The methods agree on the sign. In r²SCAN, PBEsol and RPBE it lowers the work of separation of the boundary. They span 0.14 eV, or 7% of the largest."}, "with_the_guest_left_where_that_cut_finds_it": "the same form"}, "structure": {"about": "The lowest form at the boundary, relaxed in r²SCAN, in Å, from the guest outwards. The boundary is normal to z.", "cell": [[11.559, 0.0, 0.0], [-2.89, 9.584, 0.0], [0.0, 0.0, 27.679]], "atoms": "S 0.00 0.00 0.00; Al -1.77 -1.24 0.86; Al 1.79 -1.22 0.85; Al 0.02 -1.41 -1.88; Sc 0.01 1.18 2.14; Al -2.85 1.17 -0.59; Al 2.89 1.17 -0.59; Al -1.42 0.74 -2.98; Al 1.45 0.74 -2.98; Al 0.01 -1.46 3.41; Sc -2.93 -1.45 -1.84; Sc 2.97 -1.46 -1.84; Al -2.92 1.17 2.17; Al 2.94 1.18 2.18; Al -1.44 -3.59 -0.57; Al 1.47 -3.59 -0.56; Al -1.39 3.30 -1.69; Al 1.42 3.30 -1.68; Al 0.02 3.95 0.81; Al 1.46 -3.60 2.18; Al -1.43 -3.62 2.18; Al -4.36 -0.95 0.79; Al 4.39 -0.94 0.79; Sc -2.89 -1.42 3.45; Sc 2.91 -1.41 3.45; Sc -2.89 3.74 0.80; Sc 2.92 3.75 0.81; Al -1.45 -1.88 -4.28; Al 1.48 -1.89 -4.27; Al -1.43 0.74 4.63; Al 1.46 0.75 4.63; Al -1.43 3.38 3.34; Al 1.45 3.39 3.33; Sc 0.02 -4.05 -3.02; Sc 0.02 2.92 -4.23; Al -4.32 0.74 -3.05; Al 4.35 0.74 -3.05; Al 0.02 0.31 -5.48; Al -4.32 -3.60 -0.55; Al 4.36 -3.59 -0.55; Al -4.30 3.38 -1.75; Al 4.33 3.38 -1.74; Al -2.88 -4.07 -3.01; Al 2.91 -4.10 -2.98; Al -2.86 2.90 -4.23; Al 2.90 2.90 -4.23; Sc -5.76 1.20 -0.67; Al -4.31 -3.57 2.16; Al 4.34 -3.55 2.15; Sc 0.02 -4.06 4.65; Sc -2.88 0.29 -5.51; Al 5.80 -1.46 -1.77; Sc 2.91 0.30 -5.51; Sc -5.77 1.20 2.29; Al -1.43 -1.88 5.88; Al 1.45 -1.88 5.88; Al -4.33 -1.88 -4.28; Al 4.36 -1.88 -4.28; Al -4.31 0.74 4.66; Al 4.34 0.75 4.66; Al -4.31 3.38 3.37; Al 4.34 3.40 3.36; Sc 0.01 2.92 5.83; Al -2.88 -4.05 4.63; Al 2.90 -4.06 4.61; Al 5.79 -1.46 3.39; Al -5.76 3.87 0.80; Sc 0.02 -2.31 -6.72; Al 0.01 0.31 7.11; Al -2.87 2.91 5.86; Al 2.90 2.92 5.85; Al -1.43 -4.50 -5.50; Al 1.46 -4.50 -5.49; Al -1.43 2.48 -6.72; Al 1.46 2.48 -6.72; Al -4.32 -1.88 5.88; Al 4.35 -1.88 5.88; Sc -2.87 0.30 7.11; Al -2.87 -2.32 -6.73; Sc 2.90 0.30 7.11; Al 2.91 -2.32 -6.73; Sc 5.79 -4.05 -3.03; Sc -5.76 2.92 -4.23; Al -5.76 0.31 -5.51; Al -1.43 -0.14 -7.96; Al 1.46 -0.14 -7.96; Al -4.32 -4.50 -5.50; Al 4.35 -4.50 -5.49; Al -4.32 2.48 -6.73; Al 4.35 2.48 -6.73; Sc 5.79 -4.05 4.63; Al -1.43 -4.50 7.11; Al 1.46 -4.50 7.11; Sc 0.01 -2.31 8.34; Sc -5.76 2.92 5.84; Al -1.43 2.48 8.34; Al 1.46 2.48 8.34; Al -4.32 -0.14 -7.97; Al 4.35 -0.14 -7.97; Al -2.88 -2.32 8.34; Al 2.90 -2.32 8.33; Al -5.77 0.31 7.12; Sc 5.80 -2.32 -6.73; Sc 0.02 4.64 -7.99; Al 0.02 2.03 -9.22; Al -4.32 -4.50 7.11; Al 4.35 -4.50 7.10; Al -2.87 4.65 -7.98; Al -1.43 -0.13 9.58; Al 1.46 -0.13 9.58; Al 2.91 4.65 -7.99; Al -1.43 -2.75 -9.18; Al 1.46 -2.75 -9.18; Al -4.32 2.48 8.34; Al 4.35 2.48 8.34; Sc -2.87 2.04 -9.20; Sc 2.91 2.03 -9.20; Sc 5.79 -2.32 8.34; Sc 0.02 -0.60 -10.42; Al -4.32 -0.14 9.58; Al 4.35 -0.13 9.58; Al -4.32 -2.75 -9.18; Al 4.35 -2.76 -9.18; Sc 0.02 4.65 9.60; Al -2.87 -0.55 -10.48; Al 2.91 -0.55 -10.48; Sc -5.76 4.65 -8.00; Al 0.02 2.04 10.83; Al -2.87 4.66 9.59; Al 2.90 4.65 9.60; Al -5.76 2.03 -9.22; Al -1.43 -2.75 10.79; Al 1.46 -2.75 10.79; Sc -2.87 2.04 10.81; Al -1.44 4.18 -10.48; Al 1.47 4.18 -10.48; Sc 2.90 2.04 10.81; Al -1.42 1.56 -11.68; Al 1.45 1.56 -11.68; Sc 5.79 -0.60 -10.42; Al -4.32 -2.75 10.79; Al 4.35 -2.75 10.79; Sc 0.02 -0.60 12.03; Al -4.31 4.18 -10.48; Al 0.02 -3.19 -11.65; Al 4.34 4.18 -10.48; Sc -5.77 4.65 9.61; Sc -2.87 -3.20 -11.56; Sc 2.91 -3.20 -11.56; Al -2.87 -0.55 12.09; Al -5.76 2.04 10.84; Al 2.90 -0.55 12.09; Al -4.33 1.56 -11.68; Al 4.36 1.56 -11.68; Al -1.44 4.18 12.09; Al 1.47 4.18 12.09; Al -1.40 -1.03 -13.03; Al 1.43 -1.03 -13.03; Sc 5.79 -0.60 12.03; Al 5.80 -3.19 -11.65; Al -1.42 1.56 13.29; Al 1.45 1.56 13.29; Al -4.31 4.18 12.09; Al 4.34 4.18 12.09; Al 0.02 3.69 -13.03; Al 0.02 -3.19 13.26; Al -4.35 -1.03 -13.03; Al 4.38 -1.03 -13.03; Sc -2.87 -3.20 13.17; Sc 2.91 -3.20 13.17; Sc -2.87 3.82 -13.03; Sc 2.91 3.82 -13.03; Al -4.33 1.56 13.29; Al 4.36 1.56 13.29; Al -5.76 3.69 -13.03; Al 5.80 -3.19 13.26"}, "run_times": ["relaxations with the learned potential PET-MAD, which propose the guest's sites, 3 runs (108 to 176 atoms): 94 to 269 s each on 16 vCPUs (AMD EPYC, Intel Xeon).", "r²SCAN relaxation, 15 runs (108 to 176 atoms): 29 to 380 s each on 8 vCPUs (AMD EPYC, Intel Xeon).", "r²SCAN single point, with a search for lower electronic states, in the DFT code, 2 runs (108 atoms): 216 to 242 s each on 8 vCPUs (AMD EPYC).", "PBEsol stresses of the perfect crystal, for its lattice, in the DFT code (4 atoms): 5 s on 16 vCPUs (AMD EPYC).", "PBEsol single point, with a search for lower electronic states, in the DFT code, 2 runs (108 atoms): 84 to 96 s each on 8 vCPUs (AMD EPYC).", "RPBE stresses of the perfect crystal, for its lattice, in the DFT code (4 atoms): 5 s on 16 vCPUs (AMD EPYC).", "RPBE single point, with a search for lower electronic states, in the DFT code, 2 runs (108 atoms): 90 to 97 s each on 8 vCPUs (AMD EPYC).", "r²SCAN single point, with a search for lower electronic states, in the DFT code, 5 runs (176 atoms): 719 to 1,057 s each on 16 vCPUs (AMD EPYC, Intel Xeon).", "PBEsol single point, with a search for lower electronic states, in the DFT code (176 atoms): 291 s on 16 vCPUs (AMD EPYC).", "PBEsol single point, with a search for lower electronic states, in the DFT code, 3 runs (176 atoms): 17 to 23 s each on one H200.", "RPBE single point, with a search for lower electronic states, in the DFT code (176 atoms): 223 s on 16 vCPUs (Intel Xeon).", "RPBE single point, with a search for lower electronic states, in the DFT code, 3 runs (176 atoms): 20 to 30 s each on one H200.", "r²SCAN single point, with a search for lower electronic states, in the DFT code, 2 runs (176 atoms): 37 to 45 s each on one H200."]}